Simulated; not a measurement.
{"formula": "La2VPt3Ge4", "space_group": "P-4m2", "property": "orbital make-up of the electronic states", "method": {"name": "r²SCAN, with Löwdin's projections of the states", "program": "our DFT code", "known_error": "In our tests on 61 crystals, our DFT code and VASP agreed within 0.05 eV on a centre and 1 point on a share nine times in ten, but another choice of orbitals often changes a share by 10 to 60% of itself, and typically moves a centre by 0.1 eV, or by 0.3 for an early metal's d and 0.7 for a metal's p."}, "notes": ["Our DFT code projects the states on free atoms' orbitals, made orthogonal by Löwdin's method, and our own script averages over energy, so counts and shares are approximate.", "A shell's centre is the mean energy of the middle 80% of its filled states, over all its element's atoms, and its marks are the means around their 10% and 90% points. Its count includes its share of the bonds, so a formally empty shell has one too.", "Energies are from the Fermi level, and states are counted down to −12 eV, or −17 for La 5d, V 3d, Ge 4s and Ge 4p. A shell may have gaps between its marks, so its centre is a mean and needn't be a level. Weight in a distant band can pull a mark far out, and the centre too.", "Densities of states are of both spins, and are converged to about 5%, except beside narrow peaks and in dips. Those at the Fermi level are averaged over about 0.1 eV, so beside a steep edge they take in its tail.", "The rest of the states lies in shells that aren't named, such as most elements' outer s, or in no orbital, as between the atoms. Most metals' empty p shells aren't projected on, so their neighbours' counts and shares take in part of that weight.", "The d shell of La is wide enough to take in part of the neighbours' states, so its weight in the filled states and at the Fermi level can be too high.", "The f shell of La is empty in the free atom, so its count is mixed in from other states, and its weight in the filled states and at the Fermi level depends much on the projection.", "These states are calculated without spin–orbit coupling, which would split Pt 5d.", "The remaining notes are on the crystal's structure and ground state.", "r²SCAN can give a metal moments that are too large, or that the real one lacks, and can choose the wrong order."], "structure": {"cell": {"a": 4.332, "c": 10.418}, "sites": [["La", "2g", 0, 0.5, 0.256], ["V", "1a", 0, 0, 0], ["Pt", "1b", 0.5, 0.5, 0], ["Pt", "2g", 0, 0.5, 0.622], ["Ge", "1c", 0.5, 0.5, 0.5], ["Ge", "1d", 0, 0, 0.5], ["Ge", "2g", 0, 0.5, 0.8658]], "relaxed_in": "r²SCAN", "starting_structure": "a calculated one from the Alexandria database"}, "values": {"filled_shells": {"La 5d": {"electrons_per_atom": 2.1, "centre_eV": -2.72, "lower_mark_eV": -8.0, "upper_mark_eV": -0.4}, "La 4f": {"electrons_per_atom": 0.2, "centre_eV": -1.89, "lower_mark_eV": -5.4, "upper_mark_eV": -0.3}, "V 3d": {"electrons_per_atom": 3.8, "centre_eV": -1.48, "lower_mark_eV": -3.9, "upper_mark_eV": -0.4}, "Pt 5d": {"electrons_per_atom": 8.9, "centre_eV": -3.91, "lower_mark_eV": -5.7, "upper_mark_eV": -2.0}, "Ge 4s": {"electrons_per_atom": 1.4, "centre_eV": -9.02, "lower_mark_eV": -10.9, "upper_mark_eV": -3.1}, "Ge 4p": {"electrons_per_atom": 2.9, "centre_eV": -3.44, "lower_mark_eV": -6.4, "upper_mark_eV": -0.8}}, "states_at_the_fermi_level_per_eV_per_atom": 0.27, "mean_states_per_eV_per_atom_in_ranges_from_the_fermi_level": {"−1.5 to 0 eV": 0.58, "−0.3 to 0 eV": 0.41, "0 to 0.3 eV": 0.35, "0 to 1.5 eV": 0.46}, "shares_at_the_fermi_level_percent": {"Ge 4p": 26, "La 5d": 24, "V 3d": 20, "Pt 5d": 15, "Ge 4s": 5, "La 4f": 4, "the rest": 6}, "states_at_the_fermi_level_per_eV_per_atom_of_its_element": {"La 5d": 0.33, "La 4f": 0.05, "V 3d": 0.56, "Pt 5d": 0.14, "Ge 4s": 0.035, "Ge 4p": 0.18}}, "ground_state": {"method": "r²SCAN", "program": "our DFT code", "energy_above_hull_meV_per_atom": 12, "magnetic_order": "antiferromagnetic"}, "notes_on_the_results": {"notes": ["Within 1.5 eV of the Fermi level the density of states, per eV and atom and averaged over about 0.1 eV, is highest (0.79) at −1.30 eV. It stays above half of that from −2.58 to −0.12 eV, which reaches beyond those 1.5 eV. Within 1.5 eV of the Fermi level it is lowest (0.27) at the Fermi level."]}, "run_times": {"this_property": ["Our DFT code, r²SCAN single point with density of states (20 atoms, 6×6×6 k-mesh, 11×11×11 k-mesh for the density of states, spin-polarised): 4.7 min on 16 vCPUs (AMD EPYC)."]}}